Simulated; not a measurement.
{"formula": "Ba8Bi4O17", "space_group": "Cm", "property": "orbital make-up of the electronic states", "method": {"name": "r²SCAN, with Löwdin's projections of the states", "program": "our DFT code", "known_error": "In our tests on 61 crystals, our DFT code and VASP agreed within 0.05 eV on a centre and 1 point on a share nine times in ten, but another choice of orbitals often changes a share by 10 to 60% of itself, and typically moves a centre by 0.1 eV, or by 0.3 for an early metal's d and 0.7 for a metal's p."}, "notes": ["Our DFT code projects the states on free atoms' orbitals, made orthogonal by Löwdin's method, and our own script averages over energy, so counts and shares are approximate.", "A shell's centre is the mean energy of the middle 80% of its filled states, over all its element's atoms, and its marks are the means around their 10% and 90% points. Its count includes its share of the bonds, so a formally empty shell has one too.", "What a shell has below the lowest energy that is counted, as in the 2s bands of N, O and F, is left out, so its count can be short.", "Energies are from the valence-band top, and states are counted down to −12 eV, or −17 for Ba 5p and Bi 6s. A shell may have gaps between its marks, so its centre is a mean and needn't be a level. Weight in a distant band can pull a mark far out, and the centre too.", "The shares of the highest filled and the lowest empty state are means over any states that are degenerate with them. Those within 0.3 eV can differ, since a flatter band nearby can outweigh that state.", "The rest of the states lies in shells that aren't named, such as most elements' outer s, or in no orbital, as between the atoms. Most metals' empty p shells aren't projected on, so their neighbours' counts and shares take in part of that weight.", "The empty d shell of Ba is projected on for the shares, and not for the counts.", "The d shell of Ba is wide enough to take in part of the neighbours' states, so its weight in the filled states can be too high.", "These states are calculated without spin–orbit coupling, which would split Ba 5p and Bi 6p.", "The remaining notes are on the crystal's structure and ground state.", "The gap in r²SCAN is typically 20 to 30% too narrow, by our tests."], "caution": "The crystal's structure or ground state is in some doubt; see the notes after the results.", "values": {"filled_shells": {"Ba 5p": {"electrons_per_atom": 5.9, "centre_eV": -11.6, "lower_mark_eV": -12.0, "upper_mark_eV": -10.6}, "Bi 6s": {"electrons_per_atom": 1.2, "centre_eV": -8.97, "lower_mark_eV": -10.7, "upper_mark_eV": -4.4}, "Bi 6p": {"electrons_per_atom": 1.2, "centre_eV": -4.12, "lower_mark_eV": -5.8, "upper_mark_eV": -2.6}, "O 2p": {"electrons_per_atom": 5.2, "centre_eV": -2.23, "lower_mark_eV": -4.8, "upper_mark_eV": -1.2}}, "shares_within_0.3_eV_of_the_valence_band_top_percent": {"O 2p": 73, "Bi 6s": 17, "Bi 6p": 3, "Ba 5d": 2, "the rest": 5}, "shares_within_0.3_eV_of_the_conduction_band_bottom_percent": {"O 2p": 55, "Bi 6s": 24, "Ba 5d": 6, "Bi 6p": 5, "the rest": 11}, "shares_of_the_highest_filled_state_percent": {"O 2p": 74, "Bi 6s": 18, "Bi 6p": 2, "Ba 5d": 2, "the rest": 4}, "shares_of_the_lowest_empty_state_percent": {"O 2p": 53, "Bi 6s": 23, "Ba 5d": 8, "Bi 6p": 6, "the rest": 11}}, "structure": {"cell": {"a": 19.806, "b": 8.801, "c": 6.284, "beta": 107.24}, "sites": [["Ba", "2a", 0, 0, 0], ["Ba", "2a", 0.3643, 0, 0.3025], ["Ba", "4b", 0.0204, 0.2381, 0.5123], ["Ba", "4b", 0.1906, 0.2364, 0.1719], ["Ba", "4b", 0.3287, 0.2563, 0.7841], ["Bi", "2a", 0.1789, 0, 0.654], ["Bi", "2a", 0.514, 0, 0.0137], ["Bi", "2a", 0.6747, 0, 0.6546], ["Bi", "2a", 0.8414, 0, 0.3322], ["O", "2a", 0.1116, 0, 0.3262], ["O", "2a", 0.0905, 0, 0.7783], ["O", "2a", 0.2663, 0, 0.5264], ["O", "2a", 0.25, 0, 0.9778], ["O", "2a", 0.459, 0, 0.6762], ["O", "2a", 0.5703, 0, 0.3655], ["O", "2a", 0.6081, 0, 0.94], ["O", "2a", 0.7398, 0, 0.4316], ["O", "2a", 0.7791, 0, 0.984], ["O", "2a", 0.8899, 0, 0.6787], ["O", "2a", 0.9431, 0, 0.3054], ["O", "4b", 0.1758, 0.2428, 0.6555], ["O", "4b", 0.331, 0.2674, 0.3358], ["O", "4b", 0.4658, 0.1976, 0.0674]], "relaxed_in": "r²SCAN", "starting_structure": "a calculated one from the Materials Project"}, "ground_state": {"method": "r²SCAN", "program": "our DFT code", "energy_above_hull_meV_per_atom": 10, "magnetic_order": "none"}, "notes_on_the_results": {"notes": ["The highest energy at which Ba 5p holds most of the states is −10.87 eV, and the next band begins 0.45 eV above that.", "The remaining notes are on the crystal's structure and ground state.", "The crystal's relaxation moved far from the starting structure."]}, "run_times": {"this_property": ["Our DFT code, r²SCAN single point with density of states, 2 runs (29 atoms, 4×4×4 k-mesh, 441-point k-mesh for the density of states): 2.9 to 8.4 min each on 16 vCPUs.", "Of these, the runs added for the analysis of the shells (methods run: r²SCAN) used 2.2 vCPU-hours.", "Of these, the runs added for the analysis of the band edges (methods run: r²SCAN) used 46 vCPU-minutes.", "A calculation may also rest on runs that weren't added for it."]}}